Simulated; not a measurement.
{"formula": "CaScAg2", "space_group": "P4/mmm", "property": "electric field gradients and quadrupole couplings", "method": {"name": "r²SCAN", "program": "dft", "known_error": "In our tests on 74 crystals, 83 quadrupole couplings of various elements lay typically 10% from the measured ones, and within 25% four times in five, though small ones can be far off."}, "notes": ["The gradients are for atoms at rest. Vzz is the tensor's principal value of largest size. A coupling is the size of eQVzz/h, for the isotope's tabulated quadrupole moment Q (Stone, IAEA, INDC(NDS)-0833, 2021)."], "caution": "Some of these results are doubtful; see the notes after them.", "values": {"sites": {"Ca": {"Vzz_1e21_V_per_m2": -1.95, "asymmetry": 0.0, "isotope": "43Ca", "quadrupole_coupling_size_MHz": 1.92, "highest_NQR_line_MHz": 0.411}, "Sc": {"Vzz_1e21_V_per_m2": 0.96, "asymmetry": 0.0, "Vzz_axis": "along c", "isotope": "45Sc", "quadrupole_coupling_size_MHz": 5.11, "highest_NQR_line_MHz": 1.09}, "Ag": {"Vzz_1e21_V_per_m2": -1.91, "asymmetry": 0.0}}}, "structure": {"cell": {"a": 3.515, "c": 7.233}, "sites": [["Ca", "1a", 0, 0, 0], ["Sc", "1b", 0, 0, 0.5], ["Ag", "2h", 0.5, 0.5, 0.2881]], "relaxed_in": "r²SCAN", "starting_structure": "a guess, made by putting other elements into a known structure and scaling its cell"}, "ground_state": {"method": "r²SCAN", "program": "dft", "energy_above_hull_meV_per_atom": 21, "magnetic_order": "none"}, "notes_on_the_results": {"notes": ["At Ca and Ag, a coarser mesh of k-points may change the gradient by up to a quarter, or by 0.04 × 10²¹ V/m² where it is small."]}, "run_times": {"this_property": ["r²SCAN single point with electric field gradients (4 atoms, 11,264 k-points): 16 s on 16 vCPUs (AMD EPYC).", "r²SCAN single point with electric field gradients (4 atoms, 4,536 k-points): 22 s on 4 vCPUs (AMD EPYC).", "Together these used 5.7 vCPU-minutes."]}}